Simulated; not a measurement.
{"formula": "CsH2PO4", "space_group": "P2_1/m", "property": "sound speeds, the Debye temperature, and rough estimates of the thermal conductivity", "method": {"name": "Christoffel's equation for sound, starting from the crystal as relaxed in BEEF-vdW", "program": "VASP 6.6.1", "run_in": "BEEF-vdW", "by_quantity": ["Debye temperature, longitudinal speed of sound, transverse speed of sound: BEEF-vdW, from the elastic constants"], "in_general": "The elastic constants, from strained cells in the ground state's own method, give the speeds and the Debye temperature. Cahill's model gives the conductivity of a glass, and Slack's formula a rough one for the crystal, with no scattering calculated and the anharmonicity guessed from Poisson's ratio. In our test on 51 measured crystals, with r²SCAN's elastic constants, Slack's was typically off by a factor of 2.6, either way. The ground state's own program gives the stresses. Our own scripts fit the elastic constants to them, and apply the published formulas.", "caveats": ["In the real crystal, the H of each of the shortest hydrogen bonds lies in one of two places at random. Here it lies midway between them."]}, "caution": "Some of these results are doubtful; see the notes after them.", "structure": {"cell": {"a": 5.039, "b": 6.52, "c": 7.97, "beta": 107.18}, "sites": [["Cs", "2e", 0.4648, 0.25, 0.7331], ["H", "2a", 0, 0, 0], ["H", "2e", 0.6824, 0.25, 0.3463], ["P", "2e", 0.0272, 0.25, 0.2287], ["O", "2e", 0.3372, 0.25, 0.3134], ["O", "2e", 0.8879, 0.25, 0.3859], ["O", "4f", 0.0851, 0.5539, 0.8806]], "relaxed_in": "BEEF-vdW", "starting_structure": "a calculated one from the Materials Project"}, "values": {"longitudinal_sound_speed_of_a_polycrystal_in_km/s": 3.21, "shear_sound_speed_of_a_polycrystal_in_km/s": 1.69, "Debye_mean_of_the_sound_speeds_in_km/s": 1.82, "highest_sound_speed_in_any_direction_in_km/s": 4.44, "lowest_sound_speed_in_any_direction_in_km/s": 1.2, "acoustic_impedance_of_a_polycrystal_in_MRayl": 9.8, "Debye_temperature_from_the_elastic_constants_in_K": 217, "least_lattice_thermal_conductivity_at_300_K_by_Cahill's_model_in_W/(m_K)": 0.56, "lattice_thermal_conductivity_at_300_K_by_Slack's_formula_in_W/(m_K)": 0.4}, "notes_on_the_results": {"notes": ["Sound, from the elastic constants by VASP's BEEF-vdW: in a polycrystal 3.21 km/s lengthwise and 1.69 in shear, from a bulk modulus of 19.8 GPa, a shear modulus of 8.7 GPa and a density of 3.05 g/cm³. Its acoustic impedance is 9.8 MRayl.", "The three waves' speeds in km/s are 4.43, 1.43 and 1.28 along a; 3.13, 1.93 and 1.25 along b; 3.00, 1.91 and 1.66 along c. Over all directions they range from 1.20 to 4.44.", "Debye temperature: 217 K, from a mean speed of 1.82 km/s, which is over the single crystal's directions and weights the slowest waves most.", "Cahill's model gives 0.56 W/(m K) at 300 K for the conductivity that its lattice would have as a glass, which is roughly the least that it could have.", "Slack's formula gives 0.36 W/(m K) at 300 K, for 16 atoms in the primitive cell and a Grüneisen parameter of 1.82, which is only guessed from Poisson's ratio, 0.31. No scattering of phonons was calculated. That is under the value for a glass, so one of the two estimates has failed here."]}, "run_times": {"this_calculation": ["The learned potential PET-OMat, finite-difference Hessian to precondition DFT's relaxation, 9 runs (16 atoms): 10 to 17 s each on 4 vCPUs, summing to 1.8 min.", "VASP, BEEF-vdW relaxation in a fixed cell for the elastic constants, 9 runs (16 atoms, 72 k-points): from 1.9 min (2 steps) to 8.0 min (5 steps) on 32 vCPUs, summing to 42 min.", "Together these used 22 vCPU-hours."]}}